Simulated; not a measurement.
{"formula": "CaCm2Te4", "space_group": "P2/m", "property": "Bader charges", "method": {"name": "r²SCAN+rVV10, with Bader's analysis of the density", "program": "our DFT code", "known_error": "In our tests on over 100 crystals, our DFT code's and VASP's mean charges of an element differed by 0.01 e in the median, and by about 0.3 e at most, in perchlorates, where our DFT code's match a calculation with all the electrons."}, "notes": ["Sites are numbered by element in the order of the structure's list, and are given only where an element's atoms differ by 0.05 e or more.", "A Bader charge is not an oxidation state: in a salt it's usually smaller, and in an alloy it also counts how the atoms share the space.", "Our own script averages the atoms' charges, and gives any maximum of the density on a bond between two like atoms of a non-metal or metalloid to those atoms.", "The values leave out spin–orbit coupling.", "The remaining notes are on the crystal's structure and ground state.", "Nearly all the compounds of Cm from which the hull is built are copies of like elements' compounds, so a missing competing phase is likelier than usual.", "Without spin–orbit coupling, a narrow gap in r²SCAN+rVV10 of a compound of Sb, Te, Hg or Tl can be too wide as well as too narrow.", "With spin–orbit coupling a gap in r²SCAN+rVV10 is usually too narrow, so it needn't be nearer the real one than the gap without.", "r²SCAN+rVV10 can choose the wrong magnetic order, or give one to a crystal that really has none."], "structure": {"cell": {"a": 7.623, "b": 4.453, "c": 7.674, "beta": 108.37}, "sites": [["Ca", "1a", 0, 0, 0], ["Cm", "1f", 0, 0.5, 0.5], ["Cm", "1g", 0.5, 0, 0.5], ["Te", "2m", 0.2475, 0, 0.7439], ["Te", "2n", 0.2581, 0.5, 0.2486]], "relaxed_in": "r²SCAN+rVV10", "starting_structure": "a calculated one, made by putting other elements into a structure from the Materials Project or the Crystallography Open Database, with its cell estimated from like compounds, by learned potentials and a fit to DFT's volumes"}, "values": {"mean_charges_e": {"Ca": 1.47, "Cm": 1.64, "Te": -1.19}, "charges_of_unlike_sites_e": {"Te1": -1.15, "Te2": -1.23}, "mean_basin_volumes_Å3": {"Ca": 14.8, "Cm": 21.9, "Te": 46.9}}, "ground_state": {"method": "r²SCAN+rVV10", "program": "our DFT code", "energy_above_hull_meV_per_atom": 39, "magnetic_order": "antiferromagnetic"}, "run_times": {"this_property": ["Our DFT code, r²SCAN+rVV10 single point with Bader charges (14 atoms, 105 k-points, spin-polarised): 2.8 min on 16 vCPUs (Intel Xeon)."]}}